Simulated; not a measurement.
{"formula": "PbMnInCl5", "space_group": "C2/c", "property": "magnetic ordering temperature, exchange couplings and magnons", "method": {"name": "r²SCAN+U+rVV10 (U = 1.7 eV on Mn) fit to collinear orders' energies, with a classical Monte Carlo", "program": "The DFT code and UppASD 6.0.2", "known_error": "On oxides and fluorides with a U it was mostly too low, and came within a quarter of the measured ordering temperature for 7 of 9 in our first test but only 1 of 11 in a second, where it gave 0.1 to 2 times the measured one, and it was far too high for a ferromagnetic iodide."}, "notes": ["These values belong to the calculated collinear order, which may well not be the real one, and another order would have others.", "The couplings are from the energies of collinear orders, with the relaxed crystal held. 15 runs were made, in cells of up to 32 atoms. The k-meshes have 12 to 27 points.", "The model leaves out anisotropy, which can hold a collinear order against a small gain.", "The Curie–Weiss temperature is much rougher than an ordering temperature, and can have the wrong sign where couplings compete.", "A coupling's neighbours are the number of such pairs that an atom of its first site has, on average.", "With the same couplings, quantum spins S would have mean-field and Curie–Weiss temperatures (S + 1)/S times as large as these classical ones.", "With a U the couplings and magnons may still be too strong. Classical spins order too low, which can hide that in the temperature.", "The values leave out spin–orbit coupling.", "The remaining notes are on the crystal's structure and ground state.", "In our tests on five chlorides and bromides, the gap in r²SCAN with a U was up to 1.5 eV too narrow.", "With spin–orbit coupling a gap in r²SCAN+U+rVV10 is usually too narrow, so it needn't be nearer the real one than the gap without.", "r²SCAN+U+rVV10 can choose the wrong magnetic order, or give one to a crystal that really has none."], "caution": "Some of these results are doubtful; see the notes after them.", "structure": {"cell": {"a": 8.903, "b": 12.341, "c": 9.708, "beta": 112.6}, "sites": [["Pb", "4a", 0, 0, 0], ["Mn", "4e", 0, 0.3194, 0.25], ["In", "4e", 0, 0.6516, 0.25], ["Cl", "4e", 0, 0.8867, 0.25], ["Cl", "8f", 0.1337, 0.2085, 0.1324], ["Cl", "8f", 0.1743, 0.4242, 0.4549]], "relaxed_in": "r²SCAN+U+rVV10 (U = 1.7 eV on Mn)", "starting_structure": "a calculated one from the Alexandria database"}, "values": {"neel_temperature_K": null, "mean_field_temperature_K": null, "curie_weiss_temperature_K": -4.4, "model_keeps_the_order": false, "magnon_bandwidth_meV": null, "mean_spins_with_what_they_induce_μB": {"Mn": 5.0}, "chief_couplings": [{"pair": "Mn–Mn", "distance_Å": 5.45, "neighbours": 2, "spins": "opposed", "J_meV": -0.1}, {"pair": "Mn–Mn", "distance_Å": 6.59, "neighbours": 2, "spins": "opposed", "J_meV": -0.02}, {"pair": "Mn–Mn", "distance_Å": 7.61, "neighbours": 4, "spins": "parallel", "J_meV": -0.03}, {"pair": "Mn–Mn", "distance_Å": 7.93, "neighbours": 2, "spins": "opposed", "J_meV": -0.03}, {"pair": "Mn–Mn", "distance_Å": 8.9, "neighbours": 2, "spins": "parallel", "J_meV": -0.04}, {"pair": "Mn–Mn", "distance_Å": 9.26, "neighbours": 2, "spins": "opposed", "J_meV": -0.31}]}, "ground_state": {"method": "r²SCAN+U+rVV10", "program": "dft", "energy_above_hull_meV_per_atom": 95, "magnetic_order": "antiferromagnetic"}, "notes_on_the_results": {"notes": ["They are fitted to E = −Σ J e·e over pairs of unit vectors, so a positive J favours parallel spins. There are 6 couplings, out to 9.3 Å, which take in those of longer bonds. The fit misses the energies by 0.00 meV per spin, where those energies span 0.94 meV per spin.", "All of one atom's couplings add up to: Mn +0.75 meV. In such a sum each counts as positive where it favours this order. In the model, parallel spins lie 0.94 meV per spin above this order, with the structure held.", "Cooled in UppASD, the model ends in a spiral or canted state, 0.02 meV per spin below this order. That gain is 6.0% of the cooled state's energy. In that state the Mn–Mn pairs at 5.45 Å that are opposed in this order have a mean cosine of −0.52, and the Mn–Mn pairs at 8.90 Å that are parallel in this order have a mean cosine of −0.65.", "In a classical Monte Carlo (UppASD) the cooled state orders at 1.5 K, against 3.0 K in mean field. Since that state isn't the collinear order that was calculated, neither of its temperatures is given as a value. The order's stiffness depends on distant couplings, which stand in for all longer ones, so the Monte Carlo's figure is rough."]}, "run_times": {"this_property": ["r²SCAN+U+rVV10 single point, 15 runs (spin-polarised): from 5 s (16 atoms, 3×3×3 k-mesh) to 35 s (32 atoms, 12 k-points) on 16 vCPUs, summing to 4.2 min.", "UppASD, classical Heisenberg Monte Carlo temperature scan with the model's ground state (2 spins and 14 couplings per cell, supercells of some thousands of spins): 41 s on 16 vCPUs (AMD EPYC).", "Together these used 79 vCPU-minutes."]}}